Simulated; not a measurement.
{"material": "amorphous SnO₂", "defect": "holes trapped by the film itself, singly and as a closed-shell pair", "method": "These results are calculated by density functional theory, in the hybrid HSE06 unless a key names another functional. The film is modelled by 6 periodic cells, with no surface, which were chosen from 8 for a low energy and a wide gap. First the learned potential PET-MAD-S 1.6 quenched them from the melt at about 60 K/ps, with springs to keep hot anions from pairing. r²SCAN then aged each by keeping whichever of over 100 local disturbances lowered it, and r²SCAN+rVV10 relaxed it to zero stress. Plain r²SCAN then relaxed its atoms once more. Each site is one cell, with the deepest trap that was found in it at each charge. A pair can lie elsewhere than a single carrier, or switch several bonds, so U needn't be one trap's. Our plane-wave PAW DFT code relaxed each charge at fixed volume and spin, first in r²SCAN (500 eV) from distorted starts and from the neighbouring charges' structures, and then in HSE06 (450 eV) from the best of those, at the k-point (¼, ¼, ¼), with Γ too for the band edges. Spin–orbit coupling and zero-point motion are left out. Charged cells have Kumagai and Oba's correction, and vertical levels that of Gake et al., both in our own code, with the film's dielectric constants from perturbation theory in r²SCAN, at Γ in one to three of its cells.", "known_error": "In our tests, mostly on vacancies, H and main-group guests in oxides and nitrides, a site's thermodynamic level in HSE06 moved by 0.05 eV in VASP at the same structures (root mean square), by 0.2 in a cell four times as large, and by 0.2 with 60% more starts, which moved a mean of six sites by 0.1. Most hardly moved, and a few by 1 eV or more. Those starts moved HSE06's vertical levels by 0.4 eV, and formation energies in both HSE06 and r²SCAN by 0.2, apart from two sites in Si₃N₄. Where we compared them, HSE06's gaps of such cells lay from about 1.5 eV under measured ones (SiO₂ and AlN) to about 1 over (Nb₂O₅), so whether a level near an edge is in a real film's gap isn't settled.", "check_against_measurements": "In HSE06, eleven vertical levels in amorphous oxides were 0.9 eV from measured absorption, photoemission and detrapping energies (root mean square), which misses our bar of 0.6, though an absorption also has the attraction that these leave out. The error in a change was 1.2 eV, against 2.1 for predicting none. HSE06's thermodynamic levels in two silicate glasses failed against redox potentials in melts: under 80% of pairs were in order, and changes were worse than predicting none. A melt compensates each charge and these cells don't, and the errors follow the defect's charge, by about 1 eV for each unit.", "definitions": "A level is the Fermi level at which two relaxed charges are equal in energy, whatever barrier lies between them. A vertical level keeps the atoms of its first charge, and has no attraction between electron and hole. Each method's edges are its own highest filled and lowest empty levels of the same cell with nothing added. They can be tail states, and they and the film's own traps can lie on the miscoordinated atoms that a fast quench leaves. U is the level at which a charge gains an electron less that at which it loses one. A carrier counts as spread if under about half of it lies in a sphere of 15 atoms' volume. So small a cell can't hold a shallow, hydrogen-like state. A state with no unpaired electron is spin-restricted. Each method has its own state of each charge, which is the lowest that it found, except that one with a spread carrier has to be 0.7 eV lower to count. Charges that weren't tried can be lower, as the film itself can trap further carriers. A bond is any contact within 0.45 Å of the covalent radii's sum that no third atom bridges at over 80°. An atom's spin or share is that in its Voronoi cell.", "charges_tried": ["+2", "+1", "0"], "site": "4 of 6", "the_host_cells_atoms_by_number_of_bonds_in_r2scan": {"O": {"2": 5, "3": 63, "4": 2}, "Sn": {"5": 5, "6": 28, "7": 2}}, "structure_before_relaxing_made_from_the_r2scan_host": {"lattice_angstrom": [[11.402, 0.117, -0.238], [0.113, 10.797, -0.205], [-0.235, -0.208, 10.659]], "positions_angstrom": {"O1": [2.22, 2.74, 1.47], "O2": [10.14, 9.42, 7.21], "O3": [3.36, 10.48, 5.67], "O4": [4.82, 5.14, 2.69], "O5": [4.59, 1.64, 4.82], "O6": [10.45, 1.57, 7.45], "O7": [7.07, 0.49, 0.12], "O8": [5.17, 8.5, 3.96], "O9": [1.44, 6.41, 10.57], "O10": [8.91, 8.32, 10.08], "O11": [3.49, 7.62, 2.02], "O12": [1.9, 9.0, 4.28], "O13": [7.4, 3.14, 1.18], "O14": [3.77, 1.87, 7.65], "O15": [5.37, 4.97, 5.31], "O16": [0.15, 0.41, 1.94], "O17": [3.04, 10.52, -0.05], "O18": [6.83, 8.38, 1.45], "O19": [1.16, 1.47, 4.65], "O20": [9.75, 6.86, 6.24], "O21": [1.24, 2.93, 6.63], "O22": [5.2, -0.11, 2.29], "O23": [4.04, 1.62, 10.19], "O24": [9.22, 9.83, 1.95], "O25": [0.78, 7.86, 6.42], "O26": [7.32, 1.51, 8.49], "O27": [4.08, 4.76, 0.13], "O28": [5.25, 10.15, 8.38], "O29": [9.71, 6.1, 0.91], "O30": [0.21, 1.46, 10.11], "O31": [10.88, 10.2, 4.36], "O32": [9.63, 2.24, 1.26], "O33": [7.23, 6.4, 6.62], "O34": [8.12, 0.89, 6.21], "O35": [3.98, 7.84, 10.3], "O36": [1.44, 0.55, 8.09], "O37": [11.1, 7.4, 3.46], "O38": [4.69, 7.66, 6.62], "O39": [7.44, 8.8, 7.42], "O40": [0.36, 9.16, 9.96], "O41": [5.99, 3.77, 9.64], "O42": [0.21, 4.2, 0.44], "O43": [2.89, 9.01, 8.07], "O44": [4.55, 4.91, 7.85], "O45": [6.12, 10.11, 5.53], "O46": [9.46, 0.08, 9.95], "O47": [8.53, 8.98, 4.76], "O48": [6.99, 6.7, 4.02], "O49": [4.88, 2.65, 2.16], "O50": [3.11, 3.71, 5.02], "O51": [2.17, 5.82, 7.39], "O52": [9.02, 3.25, 9.31], "O53": [7.16, 3.84, 6.95], "O54": [2.89, 0.24, 3.04], "O55": [7.54, 0.88, 3.23], "O56": [1.36, 5.55, 2.45], "O57": [0.16, 5.04, 5.16], "O58": [2.07, 3.61, 9.36], "O59": [10.77, 6.77, 8.64], "O60": [11.27, 3.57, 2.83], "O61": [9.79, 1.86, 4.08], "O62": [2.92, 6.83, 4.86], "O63": [10.98, 4.37, 7.98], "O64": [6.67, 5.95, 1.2], "O65": [8.96, 4.8, 3.41], "O66": [6.96, 3.39, 4.07], "O67": [8.33, 5.88, 9.1], "O68": [6.23, 6.97, 9.26], "O69": [9.41, 3.76, 5.83], "O70": [1.0, 8.77, 1.81], "Sn71": [8.86, 0.12, 4.51], "Sn72": [2.14, 4.84, 0.61], "Sn73": [2.79, 1.8, 5.85], "Sn74": [1.85, 7.33, 3.16], "Sn75": [6.54, 5.22, 8.24], "Sn76": [3.58, 5.39, 6.1], "Sn77": [9.15, 7.83, 8.05], "Sn78": [2.14, 8.26, 10.86], "Sn79": [5.74, 4.19, 1.05], "Sn80": [10.49, 8.4, 5.16], "Sn81": [8.48, 2.84, 2.86], "Sn82": [4.77, 8.16, 8.59], "Sn83": [5.46, 7.08, 2.52], "Sn84": [7.95, 7.13, 0.25], "Sn85": [10.74, 5.54, 2.77], "Sn86": [0.23, 2.34, 1.35], "Sn87": [2.69, 8.52, 6.11], "Sn88": [0.23, 5.89, 7.07], "Sn89": [6.62, 8.07, 5.49], "Sn90": [11.21, 3.16, 4.88], "Sn91": [10.58, 9.77, 0.51], "Sn92": [3.67, 1.19, 1.41], "Sn93": [4.03, 3.37, 9.06], "Sn94": [10.11, 5.09, 9.69], "Sn95": [1.11, 10.56, 3.38], "Sn96": [3.26, 0.17, 8.91], "Sn97": [7.62, 4.99, 5.15], "Sn98": [8.7, 2.59, 7.31], "Sn99": [7.24, 10.33, 1.57], "Sn100": [11.01, -0.07, 8.61], "Sn101": [0.64, 2.56, 8.49], "Sn102": [4.91, 3.5, 4.0], "Sn103": [6.89, 10.73, 7.26], "Sn104": [8.13, 1.72, 10.36], "Sn105": [4.68, 10.48, 4.02]}}, "gap_in_hse06_ev": 2.2, "gap_in_r2scan_ev": 1.12, "levels": [{"charges": "+2/+1", "above_valence_edge_in_hse06_ev": 1.17, "below_conduction_edge_in_hse06_ev": 1.02, "above_valence_edge_in_r2scan_ev": 0.18}, {"charges": "+1/0", "above_valence_edge_in_hse06_ev": 0.99, "below_conduction_edge_in_hse06_ev": 1.2, "above_valence_edge_in_r2scan_ev": 0.17}, {"charges": "+2/0", "above_valence_edge_in_hse06_ev": 1.08, "below_conduction_edge_in_hse06_ev": 1.11, "above_valence_edge_in_r2scan_ev": 0.18}], "vertical_levels": [{"from_charge": "+1", "to_charge": "0", "above_valence_edge_in_hse06_ev": 2.52, "below_conduction_edge_in_hse06_ev": -0.32, "notes_on_hse06": ["Here it lies within the conduction band."]}], "u_by_charge_in_hse06_ev": {"+1": -0.18}, "states_in_hse06": [{"charge": "+2", "unpaired_electrons": 0, "carriers": "bound", "lowest_of_the_charges_tried_at_fermi_levels": "below 1.08 eV", "correction_included_in_hse06_ev": 0.44, "new_bonds_between_anions": ["O9–O59 at 1.44 Å"], "trapped_pairs": [{"what": "two holes, in a new bond", "mainly_on": [{"atom": "O9", "bonds": "O at 1.44, Sn at 2.21, Sn at 2.21 Å"}, {"atom": "O59", "bonds": "O at 1.44, Sn at 2.15 Å"}]}], "other_minima": [{"uncorrected_energy_over_this_in_hse06_ev": 0.29, "unpaired_electrons": 0}], "unpaired_electrons_tried_in_either_method": [0], "starts": {"HSE06": 2, "r²SCAN": 13}, "largest_force_ev_per_angstrom": 0.008, "relaxed_positions_of_atoms_that_moved_over_0.15_angstrom": {"O9": [1.28, 6.37, 10.33], "O20": [9.97, 6.85, 6.62], "O35": [3.81, 7.62, 10.12], "O59": [11.51, 6.48, 9.27], "O67": [8.48, 5.98, 9.02], "O70": [0.99, 8.64, 1.71], "Sn72": [2.12, 4.68, 0.62], "Sn77": [8.98, 7.9, 8.05], "Sn88": [0.39, 5.78, 7.07], "Sn94": [10.06, 4.96, 9.77]}}, {"charge": "+1", "unpaired_electrons": 1, "carriers": "bound", "correction_included_in_hse06_ev": 0.12, "atoms_with_most_spin": [{"atom": "O9", "spin": 0.88, "bonds": "Sn at 2.10, Sn at 2.15 Å"}], "other_minima": [{"uncorrected_energy_over_this_in_hse06_ev": 0.28, "unpaired_electrons": 1}, {"uncorrected_energy_over_this_in_hse06_ev": 0.42, "unpaired_electrons": 1}, {"uncorrected_energy_over_this_in_hse06_ev": 0.5, "unpaired_electrons": 1}], "unpaired_electrons_tried_in_either_method": [1], "starts": {"HSE06": 6, "r²SCAN": 8}, "largest_force_ev_per_angstrom": 0.021, "relaxed_positions_of_atoms_that_moved_over_0.15_angstrom": {"O9": [1.59, 6.36, 10.48], "O35": [3.69, 7.54, 10.08], "Sn72": [2.15, 4.66, 0.65]}}, {"charge": "0", "unpaired_electrons": 0, "lowest_of_the_charges_tried_at_fermi_levels": "above 1.08 eV", "unpaired_electrons_tried_in_either_method": [0], "starts": {"HSE06": 2, "r²SCAN": 4}, "largest_force_ev_per_angstrom": 0.012}]}